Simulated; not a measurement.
{"formula": "W2Se3S", "space_group": "P-6m2", "property": "effective masses", "method": {"name": "r²SCAN+rVV10 without spin–orbit coupling or phonons, as the bare bands' conductivity masses, averaged over each edge's carriers at 300 K", "program": "The DFT code and BoltzTraP2 26.3.1", "known_error": "In our tests against HSE06 with spin–orbit coupling, r²SCAN's mean masses were 8% off for the electrons of 12 semiconductors and 13% off for the holes of nine, which were mostly too light."}, "notes": ["A carrier's mass is the harmonic mean over directions.", "The distance to the next band is the least at one k-point, among the states within 0.1 eV of the edge.", "Spin–orbit coupling on its heavy atoms can change the masses markedly.", "Values are capped at 50 mₑ. A heavier mass is only rough, and the interpolation's noise can make it far too light."], "caution": "The crystal's structure or ground state is in some doubt; see the notes after the results.", "values": {"electron_mass_mₑ": 0.43, "electron_masses_by_direction_mₑ": {"in the ab plane": 0.29, "along c": "over 50"}, "electron_density_of_states_mass_mₑ": 0.95, "effective_density_of_conduction_states_at_300_K_per_cm3": 2.3e+19, "conduction_bottom_at": "K", "distance_to_the_next_conduction_band_eV": 0.95, "hole_mass_mₑ": 0.84, "hole_masses_by_direction_mₑ": {"in the ab plane": 0.76, "along c": 1.1}, "hole_density_of_states_mass_mₑ": 0.8, "effective_density_of_valence_states_at_300_K_per_cm3": 1.8e+19, "valence_top_at": "Γ", "distance_to_the_next_valence_band_eV": 0.0}, "structure": {"cell": {"a": 3.265, "c": 25.983}, "sites": [["W", "1a", 0, 0, 0], ["W", "1b", 0, 0, 0.5], ["W", "2h", "1/3", "2/3", 0.2543], ["Se", "2g", 0, 0, 0.1897], ["Se", "2g", 0, 0, 0.3188], ["Se", "2h", "1/3", "2/3", 0.0646], ["S", "2h", "1/3", "2/3", 0.441]], "relaxed_in": "r²SCAN+rVV10", "starting_structure": "a calculated one from the Alexandria database"}, "ground_state": {"method": "r²SCAN+rVV10", "program": "dft", "energy_above_hull_meV_per_atom": 10, "magnetic_order": "none"}, "notes_on_the_results": {"notes": ["Electrons, whose edge lies at K: 0.29 mₑ in the ab plane and over 100000 along c, with a harmonic mean of 0.43. Their density-of-states mass, with all bands and valleys, is 0.95 mₑ. At the edge's own wavevector, the next band lies 1.01 eV higher. Among the states within 0.1 eV of the edge, that vertical distance falls to about 0.95 eV.", "The remaining notes are on the crystal's structure and ground state.", "At its size, the gap in r²SCAN+rVV10 is typically 20 to 40% too narrow, by our tests, and can be under half the real one."]}, "run_times": {"this_property": ["r²SCAN+rVV10 single point with band energies, 6 runs (12 atoms, 200 k-points): from 12 s (bands at 42 k-points) to 29 s (bands at 320 k-points) on 16 vCPUs (AMD EPYC), summing to 1.8 min.", "r²SCAN+rVV10 single point with band energies (12 atoms, 200 k-points, bands at 1 k-point): 12 s on 4 vCPUs (AMD EPYC).", "BoltzTraP2, band interpolation and Boltzmann transport (12 atoms, 4 bands, 214 irreducible k-points): 16 s on 4 vCPUs (Intel Xeon).", "Together these used 31 vCPU-minutes."]}}